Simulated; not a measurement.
{"material": "amorphous SiO₂/largely crystalline HfO₂ with an oxide layer of 50% Ba and 50% Rb", "family": "dipole layers between amorphous silica and largely crystalline hafnia", "design": {"dopant": "Ba", "codopant": "Rb", "share": 50}, "added_cations_1e14_per_cm2": {"Ba": 3.63, "Rb": 3.63}, "method": "Learned potentials made this structure. NEP89 quenched the two films, and PET-MAD relaxed them, and then, with every mass set to 25 u, melted the middle of the stack at 5000 K, held it at 3200 K for 4.5 ps, cooled it to 1400 K in 9 ps and then to 100 K, and relaxed it. r²SCAN at 500 eV (PAW, Γ point, dipole correction) then relaxed it for up to 12 steps, towards 0.12 eV/Å. Atoms tagged 0 stayed where the potentials put them, and those tagged 2 moved as one body. The undoped stacks' and crystalline oxides' values were calculated beforehand in the DFT code, with the same PAW files. A threshold shift is the vacuum step of a blank, which is the same stack with a layer of HfO₂, less this stack's.", "check_against_measurements": "This method missed its check: for six elements, differences between mean shifts were 0.32 V off, where 0.25 was allowed and predicting no change gives 0.44. That supports a large change's direction, and not its size. The other quantities are unchecked. No measured shift was compared for Ba. No measured shift was compared for Rb.", "limits": "There is no silicon channel, gate metal or fixed charge, and the layer was put at the interface by hand. The potentials have no explicit long-range electrostatics. PET-MAD's energies favour large dipoles more than r²SCAN's do, so it probably exaggerates differences between layers. The slab's free faces can set its gap. The melt's height is fixed by an assumed volume for each oxide, which the added thickness mostly repeats.", "note": "This is one small glass. Its step scatters from glass to glass by 0.6 to 1.2 V, depending on the layer, so only the mean of many is a prediction. A state's shares are as the DFT code divides it among the atoms, and another division would give other shares.", "zero_of_the_shifts": "The blank only adds HfO₂ to HfO₂, which should shift nothing, yet its vacuum step lies 0.26 ± 0.05 V from that of the stack with no layer, for an unknown cause. So the zero of these shifts is unsure by about that much, and those from the blank were mostly more negative than the measured ones.", "threshold_shift_of_all_cells_V": {"mean": -1.64, "standard_error": 0.106, "cells": 126, "mean_from_the_stack_with_no_layer": -1.378}, "r2SCAN": {"vacuum_step_hafnia_less_silica_eV": 0.712, "slab_gap_eV": 3.016, "highest_filled_state_shares": {"O": 0.96, "Si": 0.03, "Hf": 0.0, "Rb": 0.01, "Ba": 0.0}, "lowest_empty_state_shares": {"O": 0.68, "Si": 0.22, "Hf": 0.0, "Rb": 0.06, "Ba": 0.03}, "threshold_shift_V": -2.282, "largest_force_left_eV_per_angstrom": 0.204, "dopants": {"Ba": {"effective_coordination_number": 4.52, "oxygen_bond_angstrom": 2.6, "share_of_its_oxygens_on_Si": 0.14, "share_of_its_oxygens_on_Hf": 0.86}, "Rb": {"effective_coordination_number": 6.2, "oxygen_bond_angstrom": 2.916, "share_of_its_oxygens_on_Si": 0.73, "share_of_its_oxygens_on_Hf": 0.27}}, "Si_O_Si_bridges": 47, "oxygens_on_one_Si": 3, "O_O_bonds": 0}, "structure_from_the_learned_potentials": {"cell_angstrom": [10.5, 10.5, 30.0], "elements": "O Si Si O O Si Si O O Si O O O O O O Si Si O O O O O Si O O O O O Si O O Si Si Si O O O O O Si O Si O O Si O Si O O O O O O Si Si Si O Si O Si O O O O O Si Si Si O O O O O O O Hf O O Hf Hf O Hf O Hf O O Hf O O O Hf O O Hf O Hf O O Hf O O O O Hf O O O Hf Hf O O O Hf O Hf O Hf O O O Hf O Hf O Hf O O O Hf O O Hf O O Hf O Hf O O O Hf O O Rb Rb Ba O Ba O Rb Rb Ba O O O Ba O", "tags": "01110110100100100000110011110000010110001101001101000110001101001101100012212112121121211212222111121122221221122221211121122112121112212211212211111111111111", "positions_angstrom": [[3.617, 1.126, 7.618], [0.095, 1.197, 11.786], [7.847, 0.946, 12.07], [7.936, 0.802, 10.449], [2.63, 7.328, 5.791], [6.935, 5.766, 12.036], [3.008, 1.442, 12.022], [6.095, 4.151, 6.028], [6.323, 4.287, 12.504], [1.507, 3.139, 6.414], [9.418, 0.23, 6.245], [1.9, 8.236, 10.199], [2.141, 4.634, 6.175], [0.182, 6.115, 6.237], [6.182, 2.864, 10.349], [10.441, 2.784, 6.082], [6.279, 2.517, 6.218], [1.749, 6.162, 6.567], [7.219, 9.412, 7.096], [8.988, 1.961, 8.168], [1.376, 1.994, 12.337], [9.213, 1.766, 12.522], [2.459, 2.173, 5.517], [8.832, 9.543, 7.198], [4.09, 2.935, 11.993], [4.264, 8.387, 11.305], [8.854, 8.159, 10.88], [2.003, 7.836, 12.705], [9.32, 8.074, 6.801], [2.61, 7.685, 8.887], [4.846, 8.746, 6.558], [6.202, 2.205, 7.817], [6.778, 5.261, 7.018], [9.227, 9.018, 12.222], [9.443, 6.507, 7.173], [10.438, 1.451, 10.19], [6.516, 1.687, 12.599], [1.699, 2.822, 8.009], [9.465, 6.393, 8.804], [7.808, 2.2, 5.766], [0.589, 6.957, 12.888], [5.804, 6.38, 11.024], [3.26, 8.761, 6.334], [0.168, 6.403, 11.36], [5.09, 1.649, 5.502], [9.194, 1.832, 6.543], [2.88, 1.764, 10.173], [2.678, 8.787, 11.523], [9.324, 9.931, 8.696], [8.241, 5.576, 11.041], [3.969, 6.852, 9.2], [2.619, 8.9, 7.812], [6.53, 4.688, 8.518], [10.447, 10.081, 11.988], [5.687, 2.921, 11.876], [3.077, 2.262, 8.645], [6.088, 8.315, 7.464], [6.265, 6.781, 6.974], [9.305, 6.647, 10.44], [3.548, 1.092, 13.501], [3.602, 1.123, 5.987], [2.569, 10.34, 11.622], [8.343, 5.433, 6.674], [1.749, 6.509, 8.175], [7.164, 6.5, 13.399], [9.879, 8.006, 13.322], [5.746, 3.326, 8.895], [9.149, 0.9, 9.366], [5.084, 7.53, 10.183], [5.972, 8.356, 9.097], [3.092, 10.142, 5.484], [4.138, 3.494, 8.745], [2.892, 2.532, 17.153], [0.311, 7.916, 22.492], [0.36, 9.667, 24.447], [9.327, 9.627, 20.797], [1.726, 9.665, 22.972], [6.796, 2.661, 20.881], [6.741, 0.905, 18.74], [6.974, 2.658, 22.991], [0.064, 7.88, 20.414], [5.563, 0.913, 22.502], [8.171, 2.475, 18.551], [4.24, 6.116, 20.818], [9.566, 4.409, 24.083], [1.442, 7.811, 18.926], [8.418, 9.663, 24.512], [0.223, 4.526, 20.245], [9.47, 6.16, 20.557], [8.086, 4.408, 22.704], [9.968, 5.11, 18.334], [6.974, 6.159, 22.99], [3.161, 9.663, 24.507], [8.42, 6.162, 24.512], [1.725, 2.664, 22.97], [6.476, 9.681, 20.804], [5.486, 7.704, 20.435], [4.017, 8.14, 19.121], [7.244, 4.313, 18.925], [6.978, 9.66, 22.986], [1.435, 9.66, 20.79], [4.408, 2.881, 20.111], [5.604, 2.658, 24.463], [5.559, 4.408, 22.504], [1.724, 6.165, 22.972], [2.84, 7.915, 22.688], [1.944, 4.33, 19.059], [8.089, 7.91, 22.699], [9.564, 7.911, 24.082], [5.624, 4.531, 20.251], [6.838, 6.195, 20.782], [5.56, 7.904, 22.504], [8.419, 2.658, 24.516], [9.567, 0.912, 24.081], [5.605, 6.157, 24.463], [2.542, 9.591, 18.836], [0.309, 4.414, 22.491], [5.563, 1.134, 20.38], [2.657, 6.252, 17.08], [1.362, 0.85, 18.802], [0.362, 2.664, 24.448], [2.743, 2.36, 19.084], [9.6, 2.792, 19.996], [4.308, 4.412, 24.085], [5.604, 9.661, 24.453], [2.917, 6.19, 19.155], [1.502, 6.184, 20.838], [2.843, 0.913, 22.686], [9.304, 8.094, 18.7], [4.308, 7.911, 24.085], [3.914, 0.514, 19.382], [6.757, 7.957, 18.829], [0.07, 0.902, 20.344], [2.839, 4.417, 22.688], [0.36, 6.162, 24.449], [8.019, 9.612, 19.297], [0.314, 0.918, 22.49], [4.309, 0.911, 24.083], [8.612, 2.813, 16.725], [1.469, 2.538, 20.842], [8.091, 0.911, 22.696], [8.229, 6.15, 18.744], [3.162, 2.664, 24.499], [3.162, 6.166, 24.504], [3.721, 5.516, 13.278], [1.242, 4.146, 10.345], [8.317, 4.759, 15.078], [7.954, 9.926, 12.688], [1.27, 4.239, 16.548], [4.786, 5.383, 18.574], [1.468, 0.824, 15.256], [4.944, 1.15, 15.842], [0.616, 7.755, 16.561], [9.238, 0.617, 18.724], [7.761, 6.296, 16.819], [0.762, 5.863, 14.021], [5.225, 7.155, 16.836], [2.452, 9.448, 16.913]]}, "structure_after_r2SCAN": {"cell_angstrom": [10.5, 10.5, 30.0], "elements": "O Si Si O O Si Si O O Si O O O O O O Si Si O O O O O Si O O O O O Si O O Si Si Si O O O O O Si O Si O O Si O Si O O O O O O Si Si Si O Si O Si O O O O O Si Si Si O O O O O O O Hf O O Hf Hf O Hf O Hf O O Hf O O O Hf O O Hf O Hf O O Hf O O O O Hf O O O Hf Hf O O O Hf O Hf O Hf O O O Hf O Hf O Hf O O O Hf O O Hf O O Hf O Hf O O O Hf O O Rb Rb Ba O Ba O Rb Rb Ba O O O Ba O", "tags": "01110110100100100000110011110000010110001101001101000110001101001101100012212112121121211212222111121122221221122221211121122112121112212211212211111111111111", "positions_angstrom": [[3.617, 1.126, 7.618], [0.181, 1.174, 11.776], [7.921, 0.963, 12.064], [7.982, 0.82, 10.443], [2.63, 7.328, 5.791], [6.976, 5.778, 12.019], [3.071, 1.391, 11.899], [6.095, 4.151, 6.028], [6.401, 4.304, 12.477], [1.507, 3.139, 6.414], [9.418, 0.23, 6.245], [1.903, 8.194, 10.198], [2.141, 4.634, 6.175], [0.182, 6.115, 6.237], [6.158, 2.854, 10.346], [10.441, 2.784, 6.082], [6.279, 2.517, 6.218], [1.749, 6.162, 6.567], [7.219, 9.412, 7.096], [8.988, 1.961, 8.168], [1.476, 1.963, 12.321], [9.298, 1.773, 12.491], [2.459, 2.173, 5.517], [8.832, 9.543, 7.198], [4.105, 3.021, 12.008], [4.279, 8.394, 11.293], [8.876, 8.159, 10.857], [2.038, 7.899, 12.689], [9.32, 8.074, 6.801], [2.61, 7.685, 8.887], [4.846, 8.746, 6.558], [6.202, 2.205, 7.817], [6.778, 5.261, 7.018], [9.27, 8.994, 12.211], [9.443, 6.507, 7.173], [10.514, 1.404, 10.171], [6.604, 1.73, 12.578], [1.699, 2.822, 8.009], [9.465, 6.393, 8.804], [7.808, 2.2, 5.766], [0.676, 6.93, 12.751], [5.85, 6.376, 10.98], [3.26, 8.761, 6.334], [0.239, 6.4, 11.239], [5.09, 1.649, 5.502], [9.194, 1.832, 6.543], [2.968, 1.778, 10.159], [2.694, 8.815, 11.485], [9.324, 9.931, 8.696], [8.3, 5.58, 11.066], [3.969, 6.852, 9.2], [2.619, 8.9, 7.812], [6.53, 4.688, 8.518], [10.477, 10.065, 12.002], [5.7, 2.949, 11.896], [3.077, 2.262, 8.645], [6.088, 8.315, 7.464], [6.265, 6.781, 6.974], [9.339, 6.649, 10.422], [3.84, 0.868, 13.183], [3.602, 1.123, 5.987], [2.476, 10.351, 11.411], [8.343, 5.433, 6.674], [1.749, 6.509, 8.175], [7.141, 6.585, 13.353], [9.937, 7.913, 13.236], [5.746, 3.326, 8.895], [9.198, 0.905, 9.37], [5.094, 7.526, 10.181], [5.972, 8.356, 9.097], [3.092, 10.142, 5.484], [4.138, 3.494, 8.745], [4.11, 2.559, 16.375], [1.69, 7.935, 21.682], [1.739, 9.686, 23.637], [10.682, 9.654, 20.033], [3.105, 9.684, 22.162], [8.18, 2.663, 20.021], [8.102, 0.899, 17.959], [8.354, 2.678, 22.181], [1.42, 7.89, 19.646], [6.943, 0.932, 21.692], [9.513, 2.48, 17.904], [5.597, 6.105, 19.95], [10.946, 4.428, 23.273], [2.782, 7.807, 18.148], [9.798, 9.682, 23.702], [1.589, 4.567, 19.501], [10.806, 6.198, 19.841], [9.465, 4.427, 21.894], [11.303, 5.18, 17.642], [8.354, 6.178, 22.18], [4.541, 9.682, 23.697], [9.8, 6.182, 23.702], [3.105, 2.683, 22.16], [7.822, 9.698, 20.009], [6.813, 7.72, 19.624], [5.36, 8.148, 18.29], [8.564, 4.329, 18.047], [8.357, 9.68, 22.176], [2.803, 9.676, 19.986], [5.769, 2.893, 19.29], [6.984, 2.678, 23.653], [6.938, 4.427, 21.694], [3.104, 6.184, 22.162], [4.22, 7.935, 21.878], [3.267, 4.34, 18.279], [9.468, 7.93, 21.889], [10.944, 7.93, 23.272], [6.942, 4.553, 19.392], [8.185, 6.204, 19.934], [6.94, 7.923, 21.694], [9.798, 2.677, 23.706], [10.946, 0.931, 23.271], [6.985, 6.176, 23.653], [3.881, 9.58, 18.056], [1.688, 4.433, 21.681], [6.898, 1.143, 19.575], [3.853, 6.21, 16.224], [2.702, 0.857, 18.016], [1.741, 2.684, 23.638], [4.084, 2.376, 18.291], [10.961, 2.806, 19.266], [5.687, 4.432, 23.275], [6.983, 9.68, 23.644], [4.242, 6.182, 18.263], [2.868, 6.207, 20.03], [4.222, 0.932, 21.876], [10.645, 8.116, 17.956], [5.687, 7.931, 23.275], [5.272, 0.529, 18.533], [8.106, 7.993, 18.052], [1.439, 0.91, 19.573], [4.218, 4.436, 21.878], [1.74, 6.182, 23.639], [9.364, 9.638, 18.547], [1.693, 0.938, 21.68], [5.688, 0.93, 23.273], [10.146, 2.81, 16.1], [2.839, 2.543, 20.043], [9.471, 0.93, 21.886], [9.543, 6.193, 18.052], [4.542, 2.683, 23.689], [4.541, 6.185, 23.694], [4.15, 5.939, 13.5], [1.959, 4.404, 10.635], [9.099, 4.52, 14.65], [8.009, 9.932, 12.691], [2.27, 4.11, 15.864], [6.12, 5.389, 17.682], [1.883, 0.784, 15.312], [5.62, 0.731, 15.144], [1.749, 7.681, 15.911], [10.603, 0.622, 17.948], [9.162, 6.377, 16.105], [1.004, 5.736, 13.726], [6.65, 7.255, 15.981], [3.683, 9.446, 16.153]]}, "run_times": ["melt and quench of 2 cells with the learned potential PET-MAD, 64 runs (158 atoms): 2,030 to 7,822 s each on 4 vCPUs (AMD EPYC, Intel Xeon).", "r²SCAN relaxation, 126 runs (158 atoms): 132 to 1,208 s each on 16 vCPUs (AMD EPYC, Intel Xeon).", "HSE06 single point, 4 runs (158 atoms): 403 to 913 s each on 16 vCPUs (AMD EPYC, Intel Xeon)."]}